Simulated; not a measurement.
{"step": "cyclo[CCH2CH2CHCHCH2CHCH]* + O* → cyclo[CCH2CH2CHCCH2CHCH]* + OH*", "face": "Rh(100)", "about": "Part of a network of reactions for the thermal atomic layer deposition of Rh on itself. The slab was cut from the crystal at rev-vdW-DF2's lattice (a = 3.811 Å), and is 7.6 Å thick, with its lowest 60% of atoms held. In rev-vdW-DF2 its surface energy is 14% above that of the lowest face that was tried, (111). In rev-vdW-DF2's tests of this slab with Cl, CO and an adatom, a finer k-mesh than the energies' moved an energy of adsorption by up to 0.01 eV (0.6%), a wider cell (where the site was the same) by 0.007 eV (0.4%), and more held layers by 0.02 eV (1.1%), where the percentages are of those energies' mean size.", "method": "Plane-wave PAW DFT in our DFT code. rev-vdW-DF2 made the structures and vibrations, from starts that learned potentials proposed, and r²SCAN+rVV10, optB88-vdW and RPBE are single points on those structures. optB88-vdW is close kin to rev-vdW-DF2, so their agreement shows little, and RPBE has no dispersion, so it binds large fragments too weakly. A star marks what is adsorbed. Each fragment is alone in its cell on a clean face, where a film that grows is crowded and rough. Energies are electronic, with no zero-point energy unless they say so. The slab is Rh80, with its lowest 48 atoms held, in a cell of 1.16 nm² by 25 Å, with a dipole correction. Its k-mesh is 2×2 shifted for structures and 3×3 for energies, which are extrapolated from a Gaussian smearing of 0.2 eV. Each energy had a search for lower electronic states. rev-vdW-DF2's also tested for a magnet, and the other methods have spin only where it found one. Wavenumbers are with the slab held still, so by the reduced mass the stretch of a bond to one of its atoms is too low, by up to about half where that atom is much the lighter. Reactants and products are each at their lowest found, and apart, from runs that aren't among those timed here. Atoms count as bonded within 1.22 times the sum of their covalent radii plus 0.1 Å, and hollows of different stacking aren't told apart.", "search": "The learned potential PET-MAD began 18 scans and 40 guesses with the bonds half made, and refined the lowest, which it also tried at 24 other places. Another learned potential climbed from 32 copies of the lowest tops. DFT tried 3 of the lowest paths, and a lower one may exist. Moves between sites and conformers are taken to be faster than the step. One calculator jumped between all these structures, which is the likely cause of any warning on its trajectory's energy.", "known_errors": ["Against 15 barriers of small molecules on Ru, Rh, Ir and NiAl, derived from measurements (three are those of functionals that match molecular beams, one of them RPBE), the mean absolute error was 0.41 eV (46% of the mean size) in rev-vdW-DF2, 0.50 (55%) in r²SCAN+rVV10, 0.35 (39%) in optB88-vdW and 0.16 (18%) in RPBE. On average rev-vdW-DF2 put the 7 from the gas 0.56 eV (77%) too low, the 5 splittings on the surface 0.29 eV (31%) too low and the 3 recombinations 0.28 eV (22%) too high. In rev-vdW-DF2, 29 differences between them of over 0.2 eV (0.87 on average) were 58% off, and 86% had the right sign. So rev-vdW-DF2 missed our pass mark (0.2 eV and 25%, with differences under 50% off and 85% right in sign). RPBE met it. Trends between faces are barely tested. No measured case had a halogen, a precursor or a large ligand, or was on Mo or a silicide.", "A random 162 steps were searched again on PET-MAD alone, about three times as hard and from another seed. In rev-vdW-DF2 its top was over 0.1 eV lower (about 14% of a typical barrier) in 24, and that much higher in 11. Only 10 of the lower ones were converged saddles that lead to the products, and those were at most 0.5 eV lower.", "As a test of the program alone, VASP made r²SCAN+rVV10 single points on the same structures for 1099 steps of smaller fragments without spin. Its barriers differed from our DFT code's by a mean 0.004 eV (0.6% of their mean size), and by at most 0.03."], "outcome": "The top is a saddle that was converged on DFT's forces, with a negative curvature along its mode. DFT relaxations from its two sides gave the structures before and after it. Those could stop at 0.05 eV/Å, so either may be a shelf and no true minimum.", "top_above_the_reactants_eV": {"rev-vdW-DF2": 1.18, "r²SCAN+rVV10": 1.24, "optB88-vdW": 1.23, "RPBE": 1.23, "range": "0.06 eV, 5% of their mean size (0.06 eV without RPBE)"}, "reaction_energy_eV": {"rev-vdW-DF2": -0.26, "r²SCAN+rVV10": -0.26, "optB88-vdW": -0.25, "RPBE": -0.31, "range": "0.06 eV, 22% of their mean size (0.01 eV without RPBE)", "signs": "agree"}, "rates": {"about": "By transition-state theory, at kT/h over the highest in free energy of the top and the two sides, with no tunnelling, diffusion or count of equivalent paths. Where two fragments meet, a constant is per site, and is to be multiplied by both coverages. The adsorbate's atoms vibrate harmonically on a rigid slab, with imaginary modes and those under 50 cm⁻¹ raised to that, which understates the entropy of what is loosely bound.", "°C": [200, 300, 400], "forward": {"rev-vdW-DF2_zero_point_change_to_the_top_eV": -0.13, "rev-vdW-DF2_prefactor_over_the_top_at_300_°C_per_s": "5.0e+12", "log10_rate_constant_per_s": {"rev-vdW-DF2": [1.4, 3.4, 4.9], "r²SCAN+rVV10": [0.7, 2.9, 4.4], "optB88-vdW": [0.9, 3.0, 4.5], "RPBE": [0.9, 3.0, 4.5], "range": [0.7, 0.5, 0.5], "range_without_RPBE": [0.7, 0.5, 0.5]}}, "backward": {"rev-vdW-DF2_zero_point_change_to_the_top_eV": -0.14, "rev-vdW-DF2_prefactor_over_the_top_at_300_°C_per_s": "5.8e+12", "log10_rate_constant_per_s": {"rev-vdW-DF2": [-1.1, 1.4, 3.1], "r²SCAN+rVV10": [-1.8, 0.7, 2.6], "optB88-vdW": [-1.6, 1.0, 2.8], "RPBE": [-2.1, 0.5, 2.4], "range": [1.0, 0.9, 0.7], "range_without_RPBE": [0.7, 0.7, 0.5]}}}, "in_rev-vdW-DF2": {"apart": {"cyclo[CCH2CH2CHCHCH2CHCH]*": "C to 2 Rh (×3); C to 1 Rh (×2); H to 1 Rh", "O*": "O to 4 Rh", "cyclo[CCH2CH2CHCCH2CHCH]*": "C to 2 Rh (×2); C to 1 Rh (×3)", "OH*": "O to 2 Rh"}, "along_the_path": {"before": {"eV_against_the_top_on_the_structures_mesh": -1.15, "parting_C9–H10_Å": 1.11, "forming_H10–O19_Å": 2.69, "bonded": "C to 2 Rh (×2); H to 1 Rh; C to 1 Rh (×3); O to 4 Rh"}, "top": {"eV_against_the_top_on_the_structures_mesh": 0.0, "parting_C9–H10_Å": 1.4, "forming_H10–O19_Å": 1.33, "bonded": "C to 2 Rh (×2); C to 1 Rh (×3); H to 1 Rh; O to 2 Rh"}, "after": {"eV_against_the_top_on_the_structures_mesh": -1.24, "parting_C9–H10_Å": 3.3, "forming_H10–O19_Å": 0.98, "bonded": "C to 2 Rh (×3); C to 1 Rh (×2); O to 4 Rh"}}, "at_the_top": {"bonds_to_the_slab_Å": {"C1–Rh(s)": [2.02, 2.05], "C2–Rh(s)": [2.2], "C4–Rh(s)": [2.11], "C9–Rh(s)": [2.15, 2.17], "H10–Rh(s)": [1.92], "C11–Rh(s)": [2.17], "O19–Rh(s)": [2.03, 2.13]}, "own_bonds_Å": {"C1–C2": 1.47, "C2–C4": 1.45, "C4–C6": 1.53, "C6–C9": 1.52, "C9–H10": 1.4, "C9–C11": 1.45, "C11–C13": 1.52, "C1–C16": 1.52, "C13–C16": 1.54}, "bader_charge_e": -1.01, "bader_charges_e": {"C1": -0.18, "C2": -0.14, "C4": -0.08, "C6": 0.05, "C9": -0.31, "C11": -0.1, "C13": 0.05, "C16": 0.04, "O19": -0.86}, "work_function_eV": {"clean": 5.37, "with_it": 4.39}, "d_band_centre_of_the_bonded_atoms_when_clean_eV": -1.69, "largest_move_of_a_slab_atom_Å": 0.31, "wavenumbers_cm-1": "1574i 91 126 158 166 216 237 277 299 322 343 357 398 416 436 487 503 572 631 711 736 770 783 835 866 881 909 936 963 1002 1013 1067 1111 1126 1146 1171 1182 1214 1236 1244 1277 1290 1291 1339 1345 1391 1404 1432 2793 2810 2844 2876 2893 2923 2944 2991 3008", "structure_Å": "C1 0.00 0.00 1.58; C2 -0.37 -1.40 1.84; H3 0.43 -2.09 2.20; C4 -1.72 -1.79 2.20; H5 -1.80 -2.76 2.71; C6 -2.83 -0.82 2.61; H7 -2.72 -0.61 3.70; H8 -3.78 -1.36 2.52; C9 -2.93 0.49 1.83; H10 -4.14 1.20 1.86; C11 -2.07 1.61 2.13; H12 -2.52 2.61 1.97; C13 -1.04 1.56 3.25; H14 -1.45 0.98 4.09; H15 -0.85 2.58 3.62; C16 0.28 0.92 2.76; H17 0.79 0.37 3.57; H18 0.96 1.73 2.44; O19 -5.08 1.98 1.34; Rh(s) -1.45 0.67 0.29; Rh(s) 1.21 0.51 0.05; Rh(s) -1.55 -2.15 0.13; Rh(s) -4.21 0.50 0.08; Rh(s) -4.23 3.30 0.05"}}, "run_times": ["a search for a fragment's poses with the learned potential PET-MAD (98 atoms): 644 s on 16 vCPUs (AMD EPYC).", "a search for a step's saddles with the learned potential PET-MAD (99 atoms): 2,135 s on 16 vCPUs (AMD EPYC).", "rev-vdW-DF2 search for a saddle and its ends in our DFT code, with the learned potential PET-MAD choosing the steps, 2 runs (99 atoms): 671 to 1,231 s each on 16 vCPUs (AMD EPYC, Intel Xeon).", "rev-vdW-DF2 relaxation of a slab in our DFT code (80 atoms): 67 s on 16 vCPUs (Intel Xeon).", "rev-vdW-DF2 single point on a slab in our DFT code, with a search for lower electronic states, 3 runs (80 to 99 atoms): 36 to 554 s each on 16 vCPUs (AMD EPYC, Intel Xeon).", "r²SCAN+rVV10 single point on a slab in our DFT code, with a search for lower electronic states, 2 runs (80 to 99 atoms): 157 to 193 s each on 16 vCPUs (AMD EPYC).", "optB88-vdW single point on a slab in our DFT code, with a search for lower electronic states, 2 runs (80 to 99 atoms): 63 to 129 s each on 16 vCPUs (AMD EPYC, Intel Xeon).", "RPBE single point on a slab in our DFT code, with a search for lower electronic states, 2 runs (80 to 99 atoms): 65 to 153 s each on 16 vCPUs (AMD EPYC, Intel Xeon).", "searches for saddles and their ends with a learned potential, and not DFT (99 atoms): 11 s on one shared H100.", "rev-vdW-DF2 force constants of an adsorbate by finite differences in our DFT code, 4 runs (99 atoms): 756 to 1,875 s each on 16 vCPUs (AMD EPYC, Intel Xeon)."]}